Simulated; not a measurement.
{"formula": "YCrO3", "space_group": "Pnma", "property": "surface energy and band edges", "of": {"face": "(0 0 1)", "termination": "2 O, with O at 0.46 Å beneath it as cut"}, "method": {"name": "r²SCAN+U (U = 1 eV on Cr) on a slab, with HSE06 for the band edges that are marked so", "program": "dft", "known_error": "Magnets with a gap are untested, and on ten faces of other crystals ionisation energies were on average 0.8 eV too low in r²SCAN and 0.4 eV off in HSE06, and up to 1.7 and 1.1 too low. No slab in those tests had a U."}, "notes": ["The slab was started in the crystal's magnetic order, and no other was tried at the face.", "The band edges are the crystal's own, and leave out the face's states in the gap.", "The moments are sizes, for each element's outermost atoms, however deep those lie. Each is within a sphere whose radius is about 0.4 of its atom's shortest bond, so a change in that bond at the face changes the value by that alone.", "The cut breaks 14.4 Y–O (2.23 to 2.48 Å) and 9.6 Cr–O (1.99 Å) bonds per nm², for the two new faces together.", "With a U, the d or f electrons at a face may have several states, and no other was sought.", "The slab is bare and stoichiometric. A learned potential (PET-OMat) chose its cut and starting positions, from which r²SCAN+U relaxed it, with its middle held. A reconstruction may have been missed.", "The remaining notes are on the crystal's structure and ground state.", "In our tests on oxides, the gap in r²SCAN with a U missed measured ones by 0.5 eV on average, and was about as often too wide as too narrow.", "r²SCAN+U can choose the wrong magnetic order, or give one to a crystal that really has none."], "values": {"surface_energy_J_per_m2": 1.82, "ionisation_energy_eV": 5.24, "electron_affinity_eV": 2.25, "ionisation_energy_hse06_eV": 6.08, "electron_affinity_hse06_eV": 1.65, "gap_at_face_eV": 2.32, "empty_surface_states_below_conduction_bottom_eV": 0.68, "tensile_surface_stress_averaged_over_directions_N_per_m": 1.5, "outer_atoms_move_out_from_slab_middle_A": {"O": -0.19}, "moment_within_spheres_of_topmost_atoms_μB": {"Cr": 2.28}, "their_moment_within_spheres_in_the_crystal_μB": {"Cr": 2.38}}, "structure": {"cell": {"a": 5.532, "b": 7.548, "c": 5.246}, "sites": [["Y", "4c", 0.0671, 0.25, 0.4822], ["Cr", "4a", 0, 0, 0], ["O", "4c", 0.4638, 0.25, 0.6065], ["O", "8d", 0.1984, 0.5545, 0.6937]], "relaxed_in": "r²SCAN+U (U = 1 eV on Cr)", "starting_structure": "a calculated one from the Materials Project", "slab": {"atoms": 60, "thickness_A": 15.7, "surface_cell": {"a": 5.53, "b": 7.55, "gamma": 90.0}}}, "ground_state": {"method": "r²SCAN+U", "program": "dft", "energy_above_hull_meV_per_atom": 0, "magnetic_order": "antiferromagnetic"}, "notes_on_the_results": {"notes": ["Another cut of this face gives 1.93 J/m²."]}, "run_times": {"this_property": ["The learned potential PET-OMat, first guess at the structure, which DFT may not use (20 atoms): 7 s on 4 vCPUs (AMD EPYC).", "The learned potential PET-OMat, screening and relaxations of candidate slabs, 4 runs: from 99 s (at most 96 atoms, 1 face) to 6.1 min (at most 96 atoms, 11 faces) on 16 vCPUs (AMD EPYC), summing to 14 min.", "r²SCAN+U relaxation in a fixed cell, 8 runs (spin-polarised, cell with vacuum): from 53 s (40 atoms, 9 k-points, 7 steps) to 2.8 min (120 atoms, 6 k-points, 5 steps) on 16 vCPUs (AMD EPYC), summing to 12 min.", "r²SCAN+U single point, 12 runs (spin-polarised, cell with vacuum): from 27 s (40 atoms, 6 k-points) to 2.2 min (120 atoms, 6 k-points) on 16 vCPUs (AMD EPYC), summing to 11 min.", "r²SCAN+U single point, 3 runs (20 atoms, spin-polarised): from 25 s (60 k-points) to 30 s (54 k-points) on 4 vCPUs (AMD EPYC), summing to 83 s.", "r²SCAN+U single point with band energies, 4 runs (spin-polarised, cell with vacuum): from 2.0 min (60 atoms, 12 k-points, bands at 22 k-points) to 3.2 min (120 atoms, 6 k-points, bands at 17 k-points) on 16 vCPUs (AMD EPYC), summing to 10 min.", "r²SCAN+U single point with band energies (20 atoms, 32 k-points, bands at 1 k-point, spin-polarised): 22 s on 4 vCPUs (AMD EPYC).", "HSE06 single point with band energies (20 atoms, 32 k-points, bands at 2 k-points, spin-polarised): 52 s on 16 vCPUs (AMD EPYC).", "HSE06 single point (80 atoms, 4 k-points, spin-polarised, cell with vacuum): 88 min on 32 vCPUs (AMD EPYC).", "HSE06 single point, 3 runs (40 atoms, 6 k-points, spin-polarised, cell with vacuum): 18 to 40 min each on 16 vCPUs (AMD EPYC), summing to 79 min.", "Together these used 81 vCPU-hours.", "These runs were for 4 cuts of its faces together."]}}